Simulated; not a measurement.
{"formula": "Nb2VFe3", "space_group": "P6_3/mmc", "property": "electric field gradients and quadrupole couplings", "method": {"name": "r²SCAN", "program": "dft", "known_error": "In our tests on 74 crystals, none a known magnet or with a U, 83 quadrupole couplings lay typically 10% from the measured ones, but small ones can be far off, and in four salts with nearly degenerate d orbitals Fe's Mössbauer splittings were mostly 1.6 to 3 times too large."}, "notes": ["The gradients are for atoms at rest. Vzz is the tensor's principal value of largest size. A coupling is the size of eQVzz/h, for the isotope's tabulated quadrupole moment Q (Stone, IAEA, INDC(NDS)-0833, 2021).", "The gradients are those of the magnetic state, whose order, uneven filling of the orbitals or slight distortion can give a site a gradient or an asymmetry that the structure's symmetry forbids. Where it makes a site's atoms differ, the largest is given. An NQR line leaves out the hyperfine field of that order, which would split it.", "The remaining notes are on the crystal's structure and ground state.", "r²SCAN can give a metal moments that are too large, or that the real one lacks, and can choose the wrong order."], "caution": "Some of these results are doubtful; see the notes after them.", "structure": {"cell": {"a": 4.881, "c": 8.089}, "sites": [["Nb", "4f", "1/3", "2/3", 0.0611], ["V", "2a", 0, 0, 0], ["Fe", "6h", 0.8311, 0.6622, 0.25]], "relaxed_in": "r²SCAN", "starting_structure": "a calculated one from the Open Quantum Materials Database"}, "values": {"sites": {"Nb": {"Vzz_1e21_V_per_m2": -0.71, "asymmetry": 0.0, "Vzz_axis": "along c (towards a neighbouring Nb)", "isotope": "93Nb", "quadrupole_coupling_size_MHz": 5.5, "highest_NQR_line_MHz": 0.916}, "V": {"Vzz_1e21_V_per_m2": -2.74, "asymmetry": 0.0, "isotope": "51V", "quadrupole_coupling_size_MHz": 3.45, "highest_NQR_line_MHz": 0.739}, "Fe": {"Vzz_1e21_V_per_m2": -3.14, "asymmetry": 0.21}}}, "ground_state": {"method": "r²SCAN", "program": "dft", "energy_above_hull_meV_per_atom": 0, "magnetic_order": "antiferromagnetic"}, "notes_on_the_results": {"notes": ["At Nb, a coarser mesh of k-points changes the gradient by 6%.", "By Löwdin's projections, Nb's d orbitals hold 4.44 electrons, and dxy + dx²−y² − (dxz + dyz)/2 − dz² is +0.02, with z along the axis of Vzz. These counts move charge from anions to cations, so they compare only between sites with like neighbours, and to about 0.03 electron. A positive imbalance makes Vzz more positive, but uneven p orbitals, which aren't counted, often outweigh it.", "At V and Fe, a coarser mesh of k-points may change the gradient by up to a quarter, or by 0.04 × 10²¹ V/m² where it is small."]}, "run_times": {"this_property": ["r²SCAN single point with electric field gradients, 2 runs (12 atoms, spin-polarised): 53 s (600 k-points) and 78 s (1,352 k-points) on 16 vCPUs.", "r²SCAN single point (12 atoms, 600 k-points, spin-polarised): 50 s on 16 vCPUs (AMD EPYC).", "Together these used 48 vCPU-minutes."]}}